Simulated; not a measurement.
{"material": "amorphous SiO₂/largely crystalline HfO₂ with an oxide layer of 50% Be and 50% Mg, at 10.9×10¹⁴ cations/cm²", "family": "thinner and thicker dipole layers between amorphous silica and largely crystalline hafnia", "design": {"dopant": "Be", "codopant": "Mg", "share": 50, "cations": 12}, "added_cations_1e14_per_cm2": {"Be": 5.44, "Mg": 5.44}, "method": "Learned potentials made this structure. NEP89 quenched the two films, and PET-MAD relaxed them, and then, with every mass set to 25 u, melted the middle of the stack at 5000 K, held it at 3200 K for 4.5 ps, cooled it to 1400 K in 9 ps and then to 100 K, and relaxed it. r²SCAN at 500 eV (PAW, Γ point, dipole correction) then relaxed it for up to 12 steps, towards 0.12 eV/Å. Atoms tagged 0 stayed where the potentials put them, and those tagged 2 moved as one body. The undoped stacks' and crystalline oxides' values were calculated beforehand in the DFT code, with the same PAW files. A threshold shift is the vacuum step of a blank, which is the same stack with a layer of HfO₂, less this stack's. The blank's layer has as many cations as this one. What HSE06 adds to the blank is taken from a blank with eight. No cell was tested for whether bonds still join the silica to the hafnia.", "check_against_measurements": "At this dose the method failed its check. With La, Al and Y, mean shifts from the blank were 0.37 V off, where predicting no shift gives 0.29, though the three came out in the measured order. From the stack with no layer, which wasn't the check's zero, they were 0.20 V off. The measured values were interpolated or scaled from other doses, and the other elements and quantities are unchecked at this one. No measured shift was compared for Be. Measured with Mg alone, in other stacks: −0.2 V (Ritzenthaler et al., ICICDT 2015) and −0.5 V (Sato et al., VLSI Symposium 2008), both at unknown doses.", "limits": "There is no silicon channel, gate metal or fixed charge, and the layer was put at the interface by hand. The potentials have no explicit long-range electrostatics. PET-MAD's energies favour large dipoles more than r²SCAN's do, so it probably exaggerates differences between layers. The slab's free faces can set its gap. The melt's height is fixed by an assumed volume for each oxide, which the added thickness mostly repeats.", "note": "This is one small glass. Its step scatters from glass to glass by 0.6 to 1.2 V, depending on the layer, so only the mean of many is a prediction. A state's shares are as the DFT code divides it among the atoms, and another division would give other shares.", "zero_of_the_shifts": "The blank only adds HfO₂ to HfO₂, which should shift nothing, yet its vacuum step lies 0.41 ± 0.05 V from that of the stack with no layer, for an unknown cause. So the zero of these shifts is unsure by about that much, and those from the blank were mostly more negative than the measured ones. This layer's mean shift is negative from the blank and positive from the stack with no layer, so the calculation doesn't show which way it moves a threshold.", "threshold_shift_of_all_cells_V": {"mean": -0.399, "standard_error": 0.084, "cells": 128, "mean_from_the_stack_with_no_layer": 0.011}, "r2SCAN": {"vacuum_step_hafnia_less_silica_eV": 0.174, "slab_gap_eV": 3.782, "highest_filled_state_shares": {"O": 0.92, "Si": 0.0, "Hf": 0.01, "Mg": 0.04, "Be": 0.03}, "lowest_empty_state_shares": {"O": 0.68, "Si": 0.27, "Hf": 0.01, "Mg": 0.03, "Be": 0.02}, "threshold_shift_V": -1.572, "largest_force_left_eV_per_angstrom": 0.098, "dopants": {"Be": {"effective_coordination_number": 3.37, "oxygen_bond_angstrom": 1.598, "share_of_its_oxygens_on_Si": 0.47, "share_of_its_oxygens_on_Hf": 0.53}, "Mg": {"effective_coordination_number": 4.1, "oxygen_bond_angstrom": 2.018, "share_of_its_oxygens_on_Si": 0.4, "share_of_its_oxygens_on_Hf": 0.6}}, "Si_O_Si_bridges": 39, "oxygens_on_one_Si": 17, "O_O_bonds": 0}, "structure_from_the_learned_potentials": {"cell_angstrom": [10.5, 10.5, 28.0], "elements": "O Si O O O Si Si Si Si O O Si O O Si O O Si O O O Si O O O O O Si Si Si O O O O O Si O Si O Si O O O Si Si O O O Si Si O O Si O Si O O O O O O Si O O Si O O O O O O Si Hf O O Hf O Hf O Hf O O Hf O Hf O O O O O Hf Hf Hf O O Hf O O O Hf O Hf O Hf O O O O Hf Hf Hf Hf O Hf O O O Hf O O O O O Hf O Hf O O O O Hf O O O O Hf O O O O O Hf O O Mg O Mg O Be Mg O O O Be O Be O O Mg Be Be Mg O Mg O O Be O", "tags": "000101101000011110101101111000110100010111000001100111101000011001010111222211211122221111112221221122221111221112222112212122111112211121222211111111111111111111111111", "positions_angstrom": [[9.705, 2.914, 5.123], [5.353, 4.503, 6.534], [2.316, 9.972, 5.648], [6.218, 3.495, 10.363], [0.91, 6.389, 7.464], [8.978, 6.486, 15.054], [6.083, 9.155, 11.031], [0.956, 6.766, 5.864], [1.731, 3.311, 13.887], [6.154, 0.969, 7.729], [7.594, 1.298, 5.561], [10.492, 2.656, 8.273], [0.578, 3.699, 7.178], [5.023, 7.999, 11.419], [4.862, 2.657, 10.794], [1.583, 7.486, 9.667], [0.682, 9.652, 10.342], [9.18, 1.547, 5.9], [5.372, 10.12, 9.932], [6.654, 5.392, 6.155], [1.658, 4.162, 12.434], [6.457, 6.107, 14.188], [1.204, 1.643, 8.651], [6.614, 9.853, 12.407], [7.335, 8.602, 10.141], [5.171, 1.736, 12.072], [8.634, 2.277, 11.852], [7.882, 5.614, 7.16], [3.874, 9.891, 6.184], [2.011, 6.292, 8.649], [10.266, 5.696, 15.631], [6.709, 6.125, 9.958], [5.508, 2.968, 6.017], [3.283, 6.282, 11.823], [10.183, 0.298, 5.55], [0.75, 9.684, 6.113], [4.953, 0.424, 5.482], [7.843, 7.256, 9.462], [9.308, 1.839, 7.498], [2.636, 4.871, 11.318], [9.499, 0.698, 9.693], [3.81, 3.799, 11.14], [0.666, 5.363, 5.041], [6.073, 1.426, 6.164], [3.725, 6.947, 6.347], [9.153, 5.271, 6.315], [5.13, 4.514, 8.155], [2.073, 5.057, 9.731], [9.724, 1.989, 10.746], [10.303, 4.247, 5.857], [4.221, 5.457, 5.889], [9.958, 3.232, 9.694], [0.422, 0.195, 8.99], [0.442, 7.765, 12.073], [6.357, 4.654, 9.272], [3.804, 10.355, 7.749], [0.694, 1.543, 11.388], [2.442, 7.147, 5.411], [4.506, 8.368, 6.11], [0.769, 9.697, 7.746], [0.193, 8.203, 5.647], [0.311, 7.912, 10.503], [9.439, 7.286, 9.916], [7.91, 7.113, 7.81], [4.909, 0.551, 8.698], [8.092, 5.55, 14.037], [7.689, 4.542, 8.381], [4.337, 1.862, 9.467], [3.37, 6.848, 7.943], [5.725, 5.783, 12.831], [9.791, 7.799, 14.45], [1.095, 0.038, 11.82], [0.891, 6.605, 22.52], [0.883, 2.603, 20.952], [0.891, 5.128, 21.136], [4.389, 1.351, 22.533], [9.616, 1.346, 18.944], [0.994, 7.61, 15.88], [2.641, 5.455, 22.952], [0.966, 2.37, 18.772], [7.93, 4.116, 17.424], [7.839, 1.162, 17.102], [6.139, 4.015, 21.426], [6.141, 0.203, 22.959], [0.888, 1.348, 22.532], [7.887, 10.382, 21.138], [6.088, 3.77, 19.256], [2.599, 3.712, 19.332], [2.718, 8.886, 19.225], [0.972, 3.779, 17.321], [5.942, 5.044, 17.504], [4.285, 2.553, 18.879], [7.89, 6.604, 22.523], [4.386, 7.852, 20.945], [0.889, 10.383, 21.131], [0.769, 0.687, 15.04], [2.638, 2.645, 22.907], [7.884, 2.605, 20.947], [2.432, 4.25, 14.981], [9.574, 10.375, 17.546], [6.142, 7.894, 22.9], [7.888, 1.353, 22.531], [4.39, 10.38, 21.144], [2.639, 4.013, 21.431], [9.711, 3.766, 19.277], [2.841, 6.937, 15.713], [0.381, 8.793, 17.283], [5.867, 5.441, 15.529], [6.139, 9.266, 21.428], [9.638, 9.269, 21.417], [6.173, 10.247, 17.3], [2.672, 5.038, 16.814], [5.896, 1.324, 18.601], [4.39, 6.599, 22.528], [2.633, 7.897, 22.898], [9.632, 2.649, 22.908], [7.885, 7.854, 20.938], [9.876, 5.041, 17.68], [4.338, 3.684, 17.202], [9.64, 5.46, 22.95], [4.388, 5.128, 21.137], [9.498, 6.517, 18.918], [9.64, 7.9, 22.888], [4.575, 7.885, 18.66], [4.386, 2.601, 20.947], [2.638, 9.266, 21.423], [8.105, 6.797, 16.396], [4.433, 9.334, 13.889], [1.22, 6.316, 17.625], [6.155, 9.114, 19.252], [7.979, 7.776, 18.865], [9.64, 0.205, 22.948], [6.14, 5.453, 22.951], [9.509, 9.16, 19.338], [4.079, 6.077, 17.964], [7.838, 2.503, 18.714], [2.635, 0.203, 22.951], [6.383, 6.539, 18.794], [7.889, 5.132, 21.135], [0.892, 7.854, 20.934], [6.136, 2.646, 22.902], [9.637, 4.017, 21.431], [4.06, 9.867, 17.37], [2.729, 1.177, 18.84], [8.905, 3.221, 13.709], [6.694, 7.748, 14.454], [7.039, 1.301, 12.667], [0.216, 2.774, 14.273], [6.973, 7.936, 16.078], [0.715, 7.787, 18.976], [1.773, 9.384, 15.08], [6.52, 10.301, 15.263], [7.653, 1.988, 14.345], [4.869, 6.508, 11.856], [2.414, 1.778, 13.919], [10.334, 8.576, 13.226], [2.619, 10.139, 11.985], [7.89, 9.077, 17.262], [3.824, 8.728, 15.65], [6.054, 9.306, 14.002], [7.853, 0.867, 15.359], [3.355, 8.358, 12.456], [5.575, 8.154, 16.782], [3.876, 0.662, 13.172], [0.808, 1.044, 17.003], [0.118, 10.11, 13.034], [2.995, 10.215, 18.424], [9.411, 0.161, 15.423]]}, "structure_after_r2SCAN": {"cell_angstrom": [10.5, 10.5, 28.0], "elements": "O Si O O O Si Si Si Si O O Si O O Si O O Si O O O Si O O O O O Si Si Si O O O O O Si O Si O Si O O O Si Si O O O Si Si O O Si O Si O O O O O O Si O O Si O O O O O O Si Hf O O Hf O Hf O Hf O O Hf O Hf O O O O O Hf Hf Hf O O Hf O O O Hf O Hf O Hf O O O O Hf Hf Hf Hf O Hf O O O Hf O O O O O Hf O Hf O O O O Hf O O O O Hf O O O O O Hf O O Mg O Mg O Be Mg O O O Be O Be O O Mg Be Be Mg O Mg O O Be O", "tags": "000101101000011110101101111000110100010111000001100111101000011001010111222211211122221111112221221122221111221112222112212122111112211121222211111111111111111111111111", "positions_angstrom": [[9.705, 2.914, 5.123], [5.353, 4.503, 6.534], [2.316, 9.972, 5.648], [6.2, 3.477, 10.346], [0.91, 6.389, 7.464], [8.874, 6.517, 14.86], [6.051, 9.134, 10.981], [0.956, 6.766, 5.864], [1.626, 3.303, 13.76], [6.154, 0.969, 7.729], [7.594, 1.298, 5.561], [10.492, 2.656, 8.273], [0.578, 3.699, 7.178], [4.944, 8.007, 11.309], [4.829, 2.662, 10.766], [1.592, 7.496, 9.648], [0.656, 9.659, 10.29], [9.18, 1.547, 5.9], [5.371, 10.126, 9.905], [6.654, 5.392, 6.155], [1.557, 4.156, 12.312], [6.374, 6.123, 13.999], [1.204, 1.643, 8.651], [6.585, 9.843, 12.334], [7.316, 8.594, 10.103], [5.117, 1.728, 12.034], [8.563, 2.27, 11.785], [7.882, 5.614, 7.16], [3.874, 9.891, 6.184], [2.011, 6.292, 8.649], [10.167, 5.707, 15.388], [6.719, 6.115, 9.946], [5.508, 2.968, 6.017], [3.204, 6.284, 11.735], [10.183, 0.298, 5.55], [0.75, 9.684, 6.113], [4.953, 0.424, 5.482], [7.848, 7.245, 9.461], [9.308, 1.839, 7.498], [2.585, 4.856, 11.258], [9.467, 0.698, 9.644], [3.781, 3.81, 11.096], [0.666, 5.363, 5.041], [6.073, 1.426, 6.164], [3.725, 6.947, 6.347], [9.153, 5.271, 6.315], [5.13, 4.514, 8.155], [2.033, 5.028, 9.672], [9.667, 1.99, 10.702], [10.303, 4.247, 5.857], [4.221, 5.457, 5.889], [9.926, 3.243, 9.667], [0.399, 0.205, 8.969], [0.514, 7.806, 12.048], [6.358, 4.646, 9.275], [3.804, 10.355, 7.749], [0.66, 1.578, 11.304], [2.442, 7.147, 5.411], [4.506, 8.368, 6.11], [0.769, 9.697, 7.746], [0.193, 8.203, 5.647], [0.322, 7.927, 10.482], [9.441, 7.288, 9.929], [7.91, 7.113, 7.81], [4.909, 0.551, 8.698], [8.004, 5.56, 13.847], [7.689, 4.542, 8.381], [4.314, 1.867, 9.434], [3.37, 6.848, 7.943], [5.676, 5.779, 12.632], [9.649, 7.846, 14.279], [1.056, 0.08, 11.741], [0.764, 6.686, 22.259], [0.755, 2.684, 20.691], [0.763, 5.209, 20.875], [4.262, 1.432, 22.271], [9.496, 1.408, 18.706], [0.885, 7.598, 15.674], [2.513, 5.536, 22.691], [0.838, 2.414, 18.533], [7.802, 4.141, 17.18], [7.719, 1.173, 16.911], [6.011, 4.095, 21.165], [6.014, 0.284, 22.697], [0.76, 1.429, 22.271], [7.76, 10.463, 20.877], [5.966, 3.83, 19.011], [2.478, 3.808, 19.029], [2.591, 8.953, 18.957], [0.796, 3.802, 17.079], [5.819, 5.092, 17.287], [4.165, 2.6, 18.635], [7.762, 6.685, 22.262], [4.258, 7.933, 20.683], [0.762, 10.464, 20.869], [0.653, 0.698, 14.857], [2.51, 2.726, 22.645], [7.757, 2.686, 20.685], [2.34, 4.236, 14.834], [9.447, 10.411, 17.329], [6.014, 7.975, 22.639], [7.761, 1.434, 22.269], [4.263, 10.46, 20.882], [2.512, 4.094, 21.169], [9.569, 3.825, 19.034], [2.728, 6.929, 15.509], [0.246, 8.82, 17.026], [5.759, 5.455, 15.314], [6.011, 9.347, 21.167], [9.511, 9.35, 21.155], [6.034, 10.291, 17.068], [2.548, 5.038, 16.672], [5.763, 1.38, 18.358], [4.262, 6.68, 22.266], [2.505, 7.978, 22.636], [9.504, 2.73, 22.647], [7.757, 7.935, 20.676], [9.719, 5.091, 17.458], [4.242, 3.73, 16.965], [9.513, 5.54, 22.689], [4.261, 5.209, 20.876], [9.377, 6.57, 18.703], [9.512, 7.981, 22.626], [4.454, 7.93, 18.45], [4.258, 2.682, 20.686], [2.51, 9.346, 21.161], [8.013, 6.774, 16.223], [4.364, 9.316, 13.736], [1.087, 6.346, 17.415], [6.043, 9.181, 18.991], [7.856, 7.815, 18.623], [9.513, 0.286, 22.687], [6.012, 5.534, 22.69], [9.366, 9.223, 19.075], [3.96, 6.13, 17.754], [7.714, 2.556, 18.483], [2.507, 0.284, 22.69], [6.254, 6.594, 18.579], [7.761, 5.213, 20.874], [0.764, 7.935, 20.672], [6.009, 2.726, 22.64], [9.51, 4.097, 21.17], [3.933, 9.932, 17.1], [2.616, 1.235, 18.602], [8.795, 3.328, 13.625], [6.635, 7.756, 14.278], [6.977, 1.301, 12.646], [0.111, 2.771, 14.12], [6.896, 7.962, 15.909], [0.589, 7.835, 18.728], [1.642, 9.352, 14.802], [6.407, 10.384, 15.038], [7.537, 2.12, 14.271], [4.771, 6.531, 11.741], [2.308, 1.771, 13.772], [10.307, 8.635, 13.141], [2.576, 10.18, 11.876], [7.761, 9.084, 16.974], [3.712, 8.697, 15.458], [5.985, 9.321, 13.857], [7.748, 0.945, 15.21], [3.237, 8.367, 12.353], [5.464, 8.183, 16.56], [3.813, 0.66, 13.114], [0.719, 1.019, 16.813], [0.002, 10.162, 12.879], [2.86, 10.276, 18.15], [9.286, 0.226, 15.212]]}, "run_times": ["melt and quench of 2 cells with the learned potential PET-MAD, 64 runs (168 atoms): 2,767 to 6,503 s each on 4 vCPUs (AMD EPYC, Intel Xeon).", "r²SCAN relaxation, 128 runs (168 atoms): 121 to 727 s each on 16 vCPUs (AMD EPYC, Intel Xeon).", "HSE06 single point, 4 runs (168 atoms): 395 to 955 s each on 16 vCPUs (AMD EPYC, Intel Xeon)."]}